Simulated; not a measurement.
{"formula": "Rb2TmYS4", "space_group": "P2/m", "property": "band gap", "method": {"name": "HSE06, without phonons or spin–orbit coupling", "program": "our DFT code", "known_error": "In our tests on six semiconductors with 4f electrons in the core, HSE06's gap was narrower than the measured one, mostly an edge of absorption, by 0.35 eV on average and by up to 0.6."}, "notes": ["Real 4f levels can lie within the gap, and absorb light below it.", "Coordinates of k are in the reciprocal axes of the conventional cell.", "The remaining notes are on the crystal's structure and ground state.", "Tm is calculated as trivalent, with its 4f electrons held in the core, so their moment and levels are left out. Its PAW file is pslibrary's, regenerated with an added f projector that was set by agreement with VASP.", "Tm's empty 4f level may really lie below the conduction band, and narrow the gap."], "structure": {"cell": {"a": 6.951, "b": 4.012, "c": 7.949, "beta": 106.94}, "sites": [["Rb", "1a", 0, 0, 0], ["Rb", "1e", 0.5, 0.5, 0], ["Tm", "1f", 0, 0.5, 0.5], ["Y", "1g", 0.5, 0, 0.5], ["S", "2m", 0.2271, 0, 0.6919], ["S", "2n", 0.2654, 0.5, 0.3067]], "relaxed_in": "r²SCAN+rVV10", "starting_structure": "a calculated one from the Alexandria database"}, "values": {"band_gap_eV": 3.24, "gap_type": "direct", "valence_top_at": "Γ", "conduction_bottom_at": "Γ", "least_direct_gap_eV": 3.24}, "ground_state": {"method": "r²SCAN+rVV10", "program": "our DFT code", "energy_above_hull_meV_per_atom": 1, "band_gap_eV": 2.64, "magnetic_order_without_4f_moments": "none"}, "notes_on_the_results": {"notes": ["The conduction bands are as low at the zone-boundary point k = (0.5, 0.5, −0.5), to within 0.01 eV."]}, "run_times": {"this_property": ["Our DFT code, HSE06 single point with band energies (8 atoms, 50 k-points, bands at 4 k-points): 1.8 min on 16 vCPUs (Intel Xeon)."]}}